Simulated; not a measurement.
{"series": "The step along [-12-10] (that of faces tilted towards (0001)) on Ru(10-11)", "what_changes": "the terraces' width", "about": "These values are gathered from the members' own records, and the series may have further members that aren't given here. A pair of members is compared in the methods that have both. The methods disagree on it if two put it in opposite orders, each by more than any stated margin, and it's otherwise too close to tell if one is within that margin. Signs are counted likewise. A percentage is null where the mean size is within the margin. Agreement between methods doesn't show that they're right.", "quantities": [{"quantity": "the step's energy, in meV/Å, with its lowest ending", "methods_and_checks": ["Single points in VASP on PBEsol's structures, each stretched to the method's own bulk lattice, at 0 K and with no reconstruction. The slabs are about 18 Å thick, with 0.3 eV of smearing. The method missed our check against 13 measured step energies: r²SCAN+rVV10 was within 20% on Cu, Ag, Pt and Pb, but far off on TiN(111) and Nb(110). Its dipoles were 28% and 76% under two measured ones."], "members": [{"member": "6.0 Å, on (10-12)", "r²SCAN+rVV10": 149.2, "PBEsol": 153.4, "RPBE": 118.6, "LDA": 162.8}, {"member": "10.8 Å, on (20-23)", "r²SCAN+rVV10": 144.0, "PBEsol": 149.0, "RPBE": 113.5, "LDA": 158.4}, {"member": "15.6 Å, on (30-34)", "r²SCAN+rVV10": 143.9, "PBEsol": 148.0, "RPBE": 115.0, "LDA": 157.3}], "agreement": {"margin": 3.0, "all methods": {"on_each_member's_sign": {"agree": 3, "disagree": 0}, "on_each_pair's_order": {"agree": 2, "disagree": 0, "too_close_to_tell": 1}}, "PBEsol against r²SCAN+rVV10": {"on_each_member's_sign": {"agree": 3, "disagree": 0}, "on_each_pair's_order": {"agree": 2, "disagree": 0, "too_close_to_tell": 1}, "mean_difference": 4.43, "mean_absolute_difference_as_percent_of_the_mean_size": 3.0, "mean_absolute_difference_in_changes_between_members_as_percent_of_their_mean_size": 17.0}, "RPBE against r²SCAN+rVV10": {"on_each_member's_sign": {"agree": 3, "disagree": 0}, "on_each_pair's_order": {"agree": 2, "disagree": 0, "too_close_to_tell": 1}, "mean_difference": -30.0, "mean_absolute_difference_as_percent_of_the_mean_size": 20.6, "mean_absolute_difference_in_changes_between_members_as_percent_of_their_mean_size": 32.1}, "LDA against r²SCAN+rVV10": {"on_each_member's_sign": {"agree": 3, "disagree": 0}, "on_each_pair's_order": {"agree": 2, "disagree": 0, "too_close_to_tell": 1}, "mean_difference": 13.8, "mean_absolute_difference_as_percent_of_the_mean_size": 9.5, "mean_absolute_difference_in_changes_between_members_as_percent_of_their_mean_size": 18.9}}}, {"quantity": "the step's dipole, in debye for each period, with its lowest ending", "methods_and_checks": ["Single points in VASP on PBEsol's structures, each stretched to the method's own bulk lattice, at 0 K and with no reconstruction. The slabs are about 18 Å thick, with 0.3 eV of smearing. The method missed our check against 13 measured step energies: r²SCAN+rVV10 was within 20% on Cu, Ag, Pt and Pb, but far off on TiN(111) and Nb(110). Its dipoles were 28% and 76% under two measured ones."], "members": [{"member": "6.0 Å, on (10-12)", "r²SCAN+rVV10": 0.169, "PBEsol": 0.163, "RPBE": 0.153, "LDA": 0.159}, {"member": "10.8 Å, on (20-23)", "r²SCAN+rVV10": 0.182, "PBEsol": 0.175, "RPBE": 0.163, "LDA": 0.171}, {"member": "15.6 Å, on (30-34)", "r²SCAN+rVV10": 0.187, "PBEsol": 0.179, "RPBE": 0.167, "LDA": 0.175}], "agreement": {"margin": 0.02, "all methods": {"on_each_member's_sign": {"agree": 3, "disagree": 0}, "on_each_pair's_order": {"agree": 0, "disagree": 0, "too_close_to_tell": 3}}, "PBEsol against r²SCAN+rVV10": {"on_each_member's_sign": {"agree": 3, "disagree": 0}, "on_each_pair's_order": {"agree": 0, "disagree": 0, "too_close_to_tell": 3}, "mean_difference": -0.007, "mean_absolute_difference_as_percent_of_the_mean_size": 3.9, "mean_absolute_difference_in_changes_between_members_as_percent_of_their_mean_size": null}, "RPBE against r²SCAN+rVV10": {"on_each_member's_sign": {"agree": 3, "disagree": 0}, "on_each_pair's_order": {"agree": 0, "disagree": 0, "too_close_to_tell": 3}, "mean_difference": -0.0183, "mean_absolute_difference_as_percent_of_the_mean_size": 10.2, "mean_absolute_difference_in_changes_between_members_as_percent_of_their_mean_size": null}, "LDA against r²SCAN+rVV10": {"on_each_member's_sign": {"agree": 3, "disagree": 0}, "on_each_pair's_order": {"agree": 0, "disagree": 0, "too_close_to_tell": 3}, "mean_difference": -0.011, "mean_absolute_difference_as_percent_of_the_mean_size": 6.1, "mean_absolute_difference_in_changes_between_members_as_percent_of_their_mean_size": null}}}]}